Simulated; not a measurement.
{"formula": "Am2Pd3AuSi4", "space_group": "P-4m2", "property": "magnetic ground state among collinear orders", "method": {"name": "r²SCAN", "program": "dft", "known_error": "On compounds of Ce, Yb and the actinides in our tests, it told rightly whether a magnet has a net moment or is an antiferromagnet in 29 of 41, and gave moments to 30 of 43 that have no magnetic order."}, "notes": ["The moments are spins alone, and a site's is that within a sphere whose radius is about 0.4 of its atom's shortest bond.", "A label such as Si1 counts that element's sites, in the structure's order.", "The values with spin–orbit coupling rest on a further run, with no atom moved and the spins started along c. All the others leave it out.", "Nearly all the compounds of Am from which the hull is built are copies of like elements' compounds, so a missing competing phase is likelier than usual.", "A partly filled 5f shell has several states in r²SCAN, and a calculation can end in one that is up to 0.1 eV per atom above the lowest, with another gap and another ranking of the magnetic orders. In our tests, r²SCAN's volumes for metals with moments on americium ran from 4 to 15% too large. In our tests against measurement, r²SCAN bound trivalent americium too weakly, by about 0.8 eV for each Am atom, and tetravalent by 0.4. So it can make americium divalent where it really isn't.", "The moments on americium are the spins alone, without the orbital moment. In trivalent americium, the usual kind, the orbital moment cancels the spin, so americium may really have no moment.", "The fillings of the 5f orbitals in these states weren't compared, so some of the difference between them may not be a coupling of the spins.", "DFT can miss strong correlation in the 5f bands of americium, so the real states at the Fermi level may be quite different.", "r²SCAN can give a metal moments that are too large, or that the real one lacks, and can choose the wrong order."], "caution": "Some of these results are doubtful; see the notes after them.", "structure": {"cell": {"a": 4.213, "c": 10.044}, "sites": [["Am", "2g", 0, 0.5, 0.2486], ["Pd", "1a", 0, 0, 0], ["Pd", "1b", 0.5, 0.5, 0], ["Pd", "1c", 0.5, 0.5, 0.5], ["Au", "1d", 0, 0, 0.5], ["Si", "2g", 0, 0.5, 0.6373], ["Si", "2g", 0, 0.5, 0.8718]], "relaxed_in": "r²SCAN", "starting_structure": "a calculated one, made by putting other elements into a structure from the Materials Project or the Crystallography Open Database, with its cell estimated from like compounds, by learned potentials and a fit to DFT's volumes"}, "values": {"magnetic_order": "antiferromagnetic", "kind_of_order_is_decided_in_this_method": true, "net_moment_μB_per_formula_unit": 0.0, "site_moments_μB": {"Am": [6.35, -6.35], "Si1": [0.04, -0.04]}, "with_spin_orbit": {"sizes_of_spin_moments_μB": {"Am": 6.1}}, "without_it_on_the_same_k_points": {"sizes_of_spin_moments_μB": {"Am": 6.35}}, "list_of_orders": [{"order": "the ground state's order (spins opposed in none of the Am–Am pairs at 4.23 Å, all at 5.80 Å and all at 5.86 Å)", "energy_meV_per_magnetic_atom": -53}, {"order": "spins opposed in all of the Am–Am pairs at 4.23 Å, half at 5.80 Å and half at 5.86 Å", "energy_meV_per_magnetic_atom": -38}, {"order": "spins opposed in half of the Am–Am pairs at 4.23 Å, half at 5.80 Å and half at 5.86 Å", "energy_meV_per_magnetic_atom": -33}, {"order": "spins opposed in none of the Am–Am pairs at 4.23 Å, none at 5.80 Å and all at 5.86 Å", "energy_meV_per_magnetic_atom": -19.2}, {"order": "parallel spins", "energy_meV_per_magnetic_atom": 0}]}, "ground_state": {"method": "r²SCAN", "program": "dft", "energy_above_hull_meV_per_atom": 0}, "notes_on_the_results": {"notes": ["By their coarse meshes of k-points, the list's energies can be several meV off.", "Spins are parallel out to 4.21 Å, and opposed in all of the Am–Am pairs at 5.82 Å and in all at 5.86 Å. The spins form alternating (001) layers, 5.0 Å apart.", "This is the lowest state found from eight collinear starts. The list's distances and energies, per Am, are from rougher runs with fewer k-points, on the structure relaxed from parallel spins. With the two compared states relaxed and with the full k-points, this state lies 52 meV per Am below parallel spins. The list leaves out further states, from −18.7 up.", "Spin–orbit coupling takes the ground state's density of states at the Fermi level from 0.61 to 0.79 per eV per atom. So large a change may come from a sharp peak, and is then unreliable."]}}